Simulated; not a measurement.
{"formula": "Pd5SnP", "space_group": "P4/mmm", "property": "vacancy", "of": {"defect": "P vacancy", "charge": 0}, "method": {"name": "r²SCAN supercell, relaxed in a fixed cell", "program": "dft", "known_error": "In 25 pure metals the vacancy's energy was 0.3 eV from the measured one on average and up to 1.1 eV off; no alloy or metallic compound was checked, and of magnetic compounds only two oxides, whose O vacancies were 0.3 and 0.9 eV too high."}, "notes": ["It is in a supercell of 56 atoms that repeats every 10.5 Å.", "In the compound the chemical potential of P is at most its element's, and wherever it is lower, the vacancy costs less by as much.", "The values leave out spin–orbit coupling."], "caution": "Some of these results are doubtful; see the notes after them.", "structure": {"cell": {"a": 3.958, "c": 6.969}, "sites": [["Pd", "1a", 0, 0, 0], ["Pd", "4i", 0, 0.5, 0.2989], ["Sn", "1c", 0.5, 0.5, 0], ["P", "1b", 0, 0, 0.5]], "relaxed_in": "r²SCAN", "starting_structure": "a calculated one from the Materials Project"}, "values": {"formation_energy_with_its_atom_put_in_its_element_eV": 2.01, "the_same_with_no_atom_moved_eV": 2.23, "element_as": "black P (space group Cmce; measured enthalpies usually start from red P or else from white P, which lies higher)", "change_of_net_moment_muB": 0.0}, "ground_state": {"method": "r²SCAN", "program": "dft", "energy_above_hull_meV_per_atom": 0, "magnetic_order": "none"}, "notes_on_the_results": {"notes": ["The energy with no atom moved is rough, since it adds the gain by relaxing as found on the relaxation's coarser k-points.", "Relaxing moves the nearest atoms: 8 Pd by 0.01 Å inwards.", "The final run's finer k-points lowered the vacancy's energy by 0.14 eV, which is included. A learned potential (PET-OMat) gave DFT its first guess, and found no other low minimum by pushing the atoms around this vacancy."]}, "run_times": {"this_property": ["The learned potential PET-OMat, relaxations of a supercell with a vacancy (55 atoms, 1 defect position): 44 s on 16 vCPUs (AMD EPYC).", "r²SCAN relaxation in a fixed cell, 2 runs (16 k-points, 4 steps): 17 s (55 atoms) and 20 s (56 atoms) on 16 vCPUs (AMD EPYC).", "r²SCAN single point, 3 runs (55 atoms): from 28 s (16 k-points, spin-polarised) to 71 s (192 k-points) on 16 vCPUs (AMD EPYC), summing to 2.2 min.", "r²SCAN single point, 3 runs: from 6 s (7 atoms, 128 k-points) to 52 s (55 atoms, 16 k-points) on 4 vCPUs (AMD EPYC), summing to 79 s.", "Together these used 62 vCPU-minutes.", "Its runs, timed or not, include those on the perfect crystal, but not any shared ones behind its element's energy."]}}